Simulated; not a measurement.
{"formula": "Na4Bi3InTe8", "space_group": "R-3m", "property": "electric field gradients and quadrupole couplings", "method": {"name": "r²SCAN+rVV10", "program": "dft", "known_error": "In our tests on 74 crystals, 83 quadrupole couplings of various elements lay typically 10% from the measured ones, and within 25% four times in five, though small ones can be far off."}, "notes": ["The gradients are for atoms at rest. Vzz is the tensor's principal value of largest size. A coupling is the size of eQVzz/h, for the isotope's tabulated quadrupole moment Q (Stone, IAEA, INDC(NDS)-0833, 2021, and for Bi arXiv:2503.19488). A site's number counts its element's sites in the structure's order. The gradients are calculated with harder PAW data than usual, which can change the gradients at elements other than Bi by about a tenth.", "Spin–orbit coupling is left out, which can move the gradients at and beside Bi, In and Te. In our tests it moved some heavy elements' by next to nothing, and Bi's in Bi₂Se₃ by over half.", "The remaining notes are on the crystal's structure and ground state.", "The ground state's two gaps alone don't show whether spin–orbit coupling has inverted the bands.", "Without spin–orbit coupling, the gap in r²SCAN+rVV10 of a compound of Pb, Bi or Po can be far wider than the real one, as it is in PbTe and Bi₂Te₃."], "values": {"sites": {"Na1": {"Vzz_1e21_V_per_m2": -0.097, "asymmetry": 0.0, "isotope": "23Na", "quadrupole_coupling_size_MHz": 0.244, "highest_NQR_line_MHz": 0.122}, "Na2": {"Vzz_1e21_V_per_m2": -0.135, "asymmetry": 0.21, "isotope": "23Na", "quadrupole_coupling_size_MHz": 0.34, "highest_NQR_line_MHz": 0.171}, "Bi": {"Vzz_1e21_V_per_m2": 3.57, "asymmetry": 0.22, "Vzz_axis": "at 42° to its shortest bond (to Te)", "isotope": "209Bi", "quadrupole_coupling_size_MHz": 36.5, "highest_NQR_line_MHz": 6.05}, "In": {"Vzz_1e21_V_per_m2": 0.29, "asymmetry": 0.0, "isotope": "115In", "quadrupole_coupling_size_MHz": 5.43, "highest_NQR_line_MHz": 0.906}, "Te1": {"Vzz_1e21_V_per_m2": 0.59, "asymmetry": 0.0}, "Te2": {"Vzz_1e21_V_per_m2": 4.04, "asymmetry": 0.77}}}, "structure": {"cell": {"a": 8.815, "c": 22.571}, "sites": [["Na", "3a", 0, 0, 0], ["Na", "9e", 0.5, 0, 0], ["Bi", "9d", 0.5, 0, 0.5], ["In", "3b", 0, 0, 0.5], ["Te", "6c", 0, 0, 0.2474], ["Te", "18h", 0.1611, 0.8389, 0.5782]], "relaxed_in": "r²SCAN+rVV10", "starting_structure": "a calculated one from the Alexandria database"}, "ground_state": {"method": "r²SCAN+rVV10", "program": "dft", "energy_above_hull_meV_per_atom": 12, "magnetic_order": "none"}, "notes_on_the_results": {"notes": ["By Löwdin's projections, Bi's p orbital along the axis of Vzz holds 0.83 electrons, and the two across it 0.84 each on average. These counts move charge from anions to cations, so they compare only between sites with like neighbours, and to about 0.03 electron. In our tests an imbalance of under 0.2 electron followed the gradient poorly."]}, "run_times": {"this_property": ["r²SCAN+rVV10 single point with electric field gradients (16 atoms, 108 k-points, 800 eV cutoff): 24 s on 16 vCPUs (Intel Xeon).", "r²SCAN+rVV10 single point (16 atoms, 108 k-points): 24 s on 16 vCPUs (Intel Xeon).", "Together these used 13 vCPU-minutes."]}}